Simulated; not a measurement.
{"film": "amorphous Ga₂O₃", "defect": "one or two trapped holes", "series": "Trapped holes in amorphous Ga₂O₃, from site to site", "method": "Plane-wave PAW DFT in our DFT code, at the one k-point (¼, ¼, ¼) and at the film's own fixed lattice. r²SCAN found the structures, with the middle of a smooth cutoff at 330 eV in the searches and then at 540 eV. HSE06, DD-PBE0 and HISS are single points at those structures, at 510 eV. DD-PBE0 has 1/ε∞ = 0.307 of exact exchange, by the film's calculated ε∞, and HISS is a double range-separated hybrid. An even number of electrons was relaxed without spin, and then tested for a lower magnetic state in r²SCAN, but not in the hybrids. \"HSE06, relaxed\" is no single point, but has each structure converged again in HSE06. At each charge DFT relaxed starting structures about the site. Where a first round of those gave a form of the wanted sort, with an even number of electrons, a learned potential proposed more. The lowest form of that sort was taken, which needn't be the lowest in the cell. Where hops were searched, it then settled, step by step, into any lower minimum that it reaches with its charge kept, either over less than 0.2 eV or, if that minimum is no hop away, by a way no higher than its lowest hop. The film wasn't annealed about it. No atom comes or goes, and charge 0 is the perfect film. At +2 two O are bonded, as a peroxide. The first starts lay within about 3.5 Å of the chosen O, and were followed wherever they relaxed to. At +1 one hole is trapped, within 4.2 Å of the chosen O, and may lie on other atoms. A single hole counts as trapped if two atoms have at least 0.45 of its spin in r²SCAN, by Hirshfeld's moments. r²SCAN tends to spread a hole, and to distort the film too little about it. It may find none where a hybrid would, and the hybrids' single points may bind one too weakly. That, or a missed form, would make the correlation energy U too low. So a hole was also relaxed in HSE06 directly, with the metals pushed back from one O near the defect, and the spin set there. It began from r²SCAN's lowest minimum, or from the form with no hole, and r²SCAN's starts may include its result. In \"HSE06, relaxed\", levels and comparisons between sites take the lower of the two forms, unless that hole went over 4.2 Å away. Where it's over 0.1 eV the lower, those comparisons leave out the other methods' values that involve this charge, as a film's means always do. They leave out those values in every method where HSE06's hole didn't stay at the defect, and r²SCAN's lies over 0.2 eV above one that spread or went elsewhere. A formation energy has the Fermi level at the same method's conduction edge and has Kumagai and Oba's correction for a charge's images. A level (q/q′) is the Fermi level at which those charges' lowest forms tie. Unless they say otherwise, levels are counted from the same method's conduction edge in the perfect cell, with its atoms at rest, so a positive one is in the band. The valence edge is that cell's highest filled level, and a level under it means that the holes would rather be in the band. Two charges' forms may lie at different places, and what is calculated from both then includes the energy of that move. The edges are from a 2×2×2 mesh through Γ. Electrons that spread over more than a quarter of the atoms are the band's, and give no value. Atoms' charges and spins, lengths and harmonic wavenumbers are r²SCAN's, the last with all but the defect's own atoms held. A free energy adds the ideal gases, those atoms' modes and an O₂'s spin states, less the chosen O's three modes for each O of the film that those atoms include or replace, and no other change in the film's vibrations or edges. To see whether the glass itself had relaxed, each of r²SCAN's forms was undone and relaxed, which can miss a gain. A form one hop away wasn't, and may include one. It's the end of a hop that was recorded, and others may end lower. In, Ga and Zn count as bonded to O, F or N within 2.65, 2.35 and 2.5 Å, and to Cl within 0.35 more. Two anions are bonded within 2.1 Å, or 2.3 with Cl. A metal's count of O leaves out an added O₂. Its bond to O is broken or made if it passes that length by 0.15 Å on both sides. Coordinates are in Å from the middle of the defect's anions, or from the O that has most of a lone hole, as are a form's distances to the chosen site and to other forms. The film's change leaves out any atom that is added or taken out, with its bonds.", "film's_making": "The film is modelled by 8 cubic, periodic and stoichiometric cells of 180 atoms, with no surface and no hydrogen of their own. A learned potential cooled each from a melt, at 10 K/ps from 1,900 to 700 K, at no pressure. r²SCAN relaxed the cells to zero pressure, though a cube keeps a shear stress of about 1 GPa, and aged them: it put a vacancy (neutral, and +2) or a proton at each O, or a hydride beside each metal atom, relaxed, undid that and relaxed again, and kept any form that was over 0.04 eV lower with no O–O or metal–metal bond. A wider search can still find lower ones. A sputtered or ALD film isn't made so, and its structure may differ.", "known_errors": "At 30 sites of ten such defects in three compositions, r²SCAN's search was repeated with up to twice the starts and other random shakes. Of their 55 forms, 51 kept their energy within 0.05 eV. The other four differed by 0.3 to 0.5 eV (20 to 35% of r²SCAN's mean gap), two each way, so a search can miss a lower form. In cells four times as large, relaxed again in r²SCAN at the lower cutoff and with no new search, 55 formation energies moved by 0.13 eV, and 39 levels by 0.12 (root mean squares; both about 9% of that gap). Those of charged added O, of two holes and of two trapped electrons moved by up to 0.5. One lone hole spread further there. At the same structures, 16 r²SCAN levels differed in VASP by 0.04 eV, and 47 formation energies by 0.08 (root mean squares; 3 and 6% of that gap). From each method's conduction edge, 27 two-electron levels of added O, and of N, F or Cl in an O's place, lay on average 0.60 eV higher in r²SCAN than in the RPA with G₀W₀'s edge, and 0.42 higher in HSE06 (20 and 14% of G₀W₀'s gap). DD-PBE0's and HISS's differed from the RPA's by 2 and 4% of it (root mean squares).", "lab_check": "No energy or level of this defect in an amorphous film was compared with a measurement, so those and their trends with composition are unchecked. We found no sound measured energy of a peroxide of In, Ga or Zn. In crystals, the enthalpies of making Li₂O₂, SrO₂ and BaO₂ from their metals' oxides and O₂ were compared with measured ones, at 298 K and with r²SCAN's harmonic modes. HSE06's were too high by 0.29 eV for each added O (a root mean square; 49% of their size), which misses our bar of 0.2 eV, DD-PBE0's by 49%, HISS's by 41% and r²SCAN's by 27%. HSE06's changes between metals were off by 17% of the measured changes, within our bar of 50%. In crystalline β-Ga₂O₃ a spin resonance is put down to a hole that traps itself on one O, though that is disputed. r²SCAN's search found none there, which is a miss. HSE06's direct relaxation was added after that, and so doesn't count, but traps one, with its level 0.14 eV (3% of the gap) over the valence edge. HSE06's gap of amorphous InGaZnO₄ is 21% under measured ones, and DD-PBE0's and HISS's are 8 to 9% over.", "cell": {"atoms": "Ga72 O108", "side_Å": 12.88, "film's_density_g/cm³": 5.26}, "site": "cell 2, site 76, an O that was chosen for having the largest share of its cell's highest filled level in r²SCAN", "that_O_in_the_perfect_film": {"its_metals_(and_how_many_O_each_has)": "Ga at 1.78 Å (5 O), Ga at 1.78 Å (4 O)", "Bader_charge_e": -1.32, "electron's_potential_energy_over_the_mean_at_O_eV": 1.1, "atoms_within_3.5_Å_of_it_xyz": "O 0.00 0.00 0.00; Ga 1.48 -0.90 0.39; Ga -1.53 -0.64 -0.63; O 1.88 -0.01 2.09; O 2.75 0.22 -0.58; O -1.64 -0.18 -2.40; O -2.88 0.20 0.42; O -1.87 -2.35 0.24; O 0.91 -2.36 1.72; Ga 0.79 1.54 2.57; O 1.98 -2.59 -0.56; O 1.60 2.66 1.19; Ga 2.66 2.03 -0.18; Ga -0.87 -2.77 1.73; O 1.03 0.43 -3.23; O -0.29 -2.33 -2.50; O -0.72 0.72 3.33"}, "cell's_gap_eV": {"r²SCAN": 2.5, "HSE06": 3.67, "DD-PBE0": 4.98, "HISS": 4.73, "HSE06, relaxed": 3.7}, "calculated_static_permittivity_in_the_correction": 11.1, "charges": [{"charge": "+2", "starting_structures": "51, of which 4 shared their charge with a band, or had no bond to hold it", "it_is": "a peroxide ion", "bonds": ["O–O at 1.487 Å"], "its_anions": [{"atom": "O", "its_metals_(and_how_many_O_each_has)": "Ga at 1.95 Å (5 O), Ga at 2.02 Å (4 O)", "Bader_charge_e": -0.69}, {"atom": "O", "its_metals_(and_how_many_O_each_has)": "Ga at 1.90 Å (5 O), Ga at 2.06 Å (5 O), Ga at 2.28 Å (5 O)", "Bader_charge_e": -0.75}], "from_the_chosen_site_Å": 3.62, "film's_change": {"furthest_move": "O by 1.19 Å", "move_over_0.5_Å": "3 O", "bonds_broken": "1 Ga–O", "bonds_made": "1 Ga–O"}, "atoms_within_3.5_Å_xyz": "O -0.18 -0.72 0.04; O 0.18 0.72 -0.04; Ga 1.75 -0.93 -0.13; Ga -2.07 -0.54 0.74; Ga -0.63 2.15 0.92; Ga 0.97 1.76 -1.63; O -1.73 0.84 1.84; O 2.18 0.26 -1.51; O 2.31 -0.40 1.62; O -0.67 1.54 -2.57; O -2.99 0.16 -0.70; O 0.77 3.04 -0.16", "its_own_atoms'_wavenumbers_cm⁻¹": [891, 600, 503, 302, 225, 201], "formation_energy_eV": {"r²SCAN": 4.88, "HSE06": 5.33, "DD-PBE0": 6.41, "HISS": 6.21, "HSE06, relaxed": 5.37}, "of_which_the_images'_correction_in_r²SCAN_eV": 0.49}, {"charge": "+1", "starting_structures": "11", "atoms_with_at_least_0.1_of_the_hole's_spin": [{"atom": "O", "its_metals_(and_how_many_O_each_has)": "Ga at 1.87 Å (5 O), Ga at 1.89 Å (5 O), Ga at 2.08 Å (5 O)", "Bader_charge_e": -1.06, "spin": 0.41}, {"atom": "O", "its_metals_(and_how_many_O_each_has)": "Ga at 1.81 Å (5 O), Ga at 1.84 Å (5 O)", "Bader_charge_e": -1.11, "spin": 0.33, "from_the_first_Å": 2.66}], "from_the_chosen_site_Å": 2.91, "film's_change": {"furthest_move": "O by 0.68 Å", "move_over_0.5_Å": "1 O", "bonds_made": "1 Ga–O"}, "atoms_within_3.5_Å_xyz": "O 0.00 0.00 0.00; Ga -1.21 1.31 -0.57; Ga -0.15 -0.85 1.68; Ga 1.43 -0.84 -1.26; O 1.29 -2.22 -0.06; O 0.44 2.53 -0.20; O 1.44 -0.13 2.23; O -1.38 -2.22 0.67; O 0.25 -0.73 -2.63; O -2.63 -0.03 -0.82; O 2.62 0.53 -0.81; O -1.32 0.19 2.81; O -2.11 2.24 0.72; Ga 2.21 2.24 -0.45; O -1.51 1.59 -2.39; Ga -3.03 -1.62 -0.12", "formation_energy_eV": {"r²SCAN": 2.48, "HSE06": 3.13, "DD-PBE0": 3.79, "HISS": 3.88, "HSE06, relaxed": 3.01}, "of_which_the_images'_correction_in_r²SCAN_eV": 0.13, "the_hole_as_it_relaxed_in_HSE06_directly,_with_that_method's_lengths_and_spins": {"atoms_with_at_least_0.1_of_the_hole's_spin": [{"atom": "O", "its_metals_(and_how_many_O_each_has)": "Ga at 1.90 Å (5 O), Ga at 1.95 Å (5 O), Ga at 2.30 Å (5 O)", "spin": 0.79}], "from_the_chosen_site_Å": 2.94, "from_the_other_charges'_forms_Å": {"+2": 5.7}, "film's_change": {"furthest_move": "O by 0.69 Å", "move_over_0.5_Å": "1 O", "bonds_made": "1 Ga–O"}, "formation_energy_eV": {"HSE06, relaxed": 3.01}}}], "between_the_charges'_forms_in_r²SCAN_Å": {"+2 and +1": 5.7}, "levels_from_the_conduction_edge_eV": {"(+2/0)": {"r²SCAN": -2.44, "HSE06": -2.67, "DD-PBE0": -3.2, "HISS": -3.1, "HSE06, relaxed": -2.68}, "(+2/+1)": {"r²SCAN": -2.4, "HSE06": -2.2, "DD-PBE0": -2.62, "HISS": -2.33, "HSE06, relaxed": -2.36}, "(+1/0)": {"r²SCAN": -2.48, "HSE06": -3.13, "DD-PBE0": -3.79, "HISS": -3.88, "HSE06, relaxed": -3.01}}, "those_levels_over_the_valence_edge_eV": {"(+2/0)": {"r²SCAN": 0.06, "HSE06": 1.01, "DD-PBE0": 1.77, "HISS": 1.62, "HSE06, relaxed": 1.02}, "(+2/+1)": {"r²SCAN": 0.1, "HSE06": 1.47, "DD-PBE0": 2.36, "HISS": 2.4, "HSE06, relaxed": 1.35}, "(+1/0)": {"r²SCAN": 0.02, "HSE06": 0.54, "DD-PBE0": 1.19, "HISS": 0.85, "HSE06, relaxed": 0.69}}, "correlation_energy_U,_the_second_electron's_level_less_the_first's_eV": {"r²SCAN": -0.08, "HSE06": -0.93, "DD-PBE0": -1.17, "HISS": -1.55, "HSE06, relaxed": -0.65}, "note_on_the_runs": "A run of rough relaxations has up to four, with the time of all and the steps of the longest.", "run_times": ["rough r²SCAN relaxations of a search, in our DFT code, 26 runs (180 atoms): 106 to 2,025 s each on 4 vCPUs (AMD EPYC, Intel Xeon).", "relaxations with a learned potential, and not DFT (180 atoms): 7 s on one shared H100.", "r²SCAN relaxation and single point, in our DFT code, 5 runs (180 atoms): 205 to 1,039 s each on 8 vCPUs (AMD EPYC, Intel Xeon).", "single points in HSE06, DD-PBE0, HISS, with the search for lower states, in our DFT code, 2 runs (180 atoms): 49 to 141 s each on one H100.", "HSE06 relaxation and single point, in our DFT code, 3 runs (180 atoms): 27 to 60 s each on one H100.", "r²SCAN force constants by finite differences, in our DFT code, 2 runs (180 atoms): 188 to 1,082 s each on 8 vCPUs (AMD EPYC, Intel Xeon).", "rough r²SCAN relaxations of a search, in our DFT code (180 atoms): 33 s on 8 vCPUs (AMD EPYC).", "single points in HSE06, DD-PBE0, HISS, with the search for lower states, in our DFT code (180 atoms): 35 s on one H200.", "HSE06 relaxation and single point, in our DFT code (180 atoms): 20 s on one H200.", "single points in r²SCAN, HSE06, DD-PBE0, HISS, with the search for lower states, in our DFT code (180 atoms): 117 s on one H200.", "single points in HSE06, with the search for lower states, in our DFT code (180 atoms): 35 s on one H200."]}